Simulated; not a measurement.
{"formula": "C18H10Cl2N2", "space_group": "P2_1/c", "property": "relaxed structure and formation energy", "method": {"name": "r²SCAN+rVV10", "program": "dft", "known_error": "On molecular and organic crystals with hydrogen in our tests, none with a Hubbard U, it put 14 formation energies 0.1 eV per atom below their measured enthalpies, and made volumes 5% too small, on average. Its competing phases and elements may have used any of our builds. Put on one zero, their energies agreed within 0.13 meV per atom in nine of ten, but about one magnetic run in fifty ended in another state."}, "notes": ["The hull is built from a list of measured and predicted phases of these elements, in the same method. Most of those were relaxed by a learned potential and then loosely by DFT, which in a few left the potential's cell as it was.", "The formation energy leaves out zero-point energy, which matters with so much hydrogen, and in our tests those of compounds rich in N–H bonds lay 0.06 to 0.19 eV per atom below their measured enthalpies.", "The cohesive energy is relative to free atoms, and not to free molecules.", "An organic compound can lie far above the hull and still keep, since its bonds change only over high barriers.", "The groups are judged by their atoms' distances, and leave out bonds to metals.", "A label such as C1 counts that element's sites, in the structure's order.", "The formation energy is relative to graphite, H₂ molecules, N₂ molecules and Cl₂ molecules.", "Our list of phases has no other structure of this formula, so none was compared.", "In a crystal of molecules, the gap in r²SCAN+rVV10 was typically 35 to 45% narrower than by G₀W₀ in our tests."], "structure": {"cell": {"a": 14.649, "b": 5.768, "c": 7.663, "beta": 100.07}, "sites": [["C", "4e", 0.04, 0.2201, 0.463], ["C", "4e", 0.0503, 0.6594, 0.1105], ["C", "4e", 0.0907, 0.0574, 0.5753], ["C", "4e", 0.1846, 0.0542, 0.6709], ["C", "4e", 0.197, 0.6618, 0.2602], ["C", "4e", 0.2583, 0.2104, 0.6837], ["C", "4e", 0.2815, 0.7238, 0.3626], ["C", "4e", 0.3422, 0.1449, 0.7851], ["C", "4e", 0.3544, 0.5684, 0.3733], ["H", "4e", 0.0697, 0.1147, 0.9352], ["H", "4e", 0.1037, 0.5598, 0.7769], ["H", "4e", 0.2514, 0.1245, 0.115], ["H", "4e", 0.2913, 0.611, 0.9304], ["H", "4e", 0.4212, 0.6121, 0.4506], ["N", "4e", 0.116, 0.7125, 0.7207], ["Cl", "4e", 0.4361, 0.1664, 0.3057]], "relaxed_in": "r²SCAN+rVV10", "before_relaxation": {"source": "a measured one from the Crystallography Open Database", "space_group": "P2_1/c", "cell": {"a": 14.73, "b": 5.803, "c": 7.654, "beta": 100.39}, "sites": [["C", "4e", 0.0406, 0.2167, 0.462], ["C", "4e", 0.0493, 0.657, 0.1111], ["C", "4e", 0.0906, 0.0565, 0.5749], ["C", "4e", 0.1846, 0.0534, 0.6713], ["C", "4e", 0.196, 0.6583, 0.2608], ["C", "4e", 0.2583, 0.2077, 0.6839], ["C", "4e", 0.2802, 0.719, 0.364], ["C", "4e", 0.3414, 0.1435, 0.7859], ["C", "4e", 0.3527, 0.5669, 0.3746], ["H", "4e", 0.0661, 0.1433, 0.9366], ["H", "4e", 0.1062, 0.5819, 0.7627], ["H", "4e", 0.2516, 0.1511, 0.1256], ["H", "4e", 0.2873, 0.6412, 0.9245], ["H", "4e", 0.4098, 0.6051, 0.4417], ["N", "4e", 0.1146, 0.7172, 0.7227], ["Cl", "4e", 0.4355, 0.1696, 0.3067]]}}, "values": {"formation_energy_eV_per_atom": -0.03, "energy_above_hull_meV_per_atom": 255, "cohesive_energy_eV_per_atom": 5.48, "band_gap_eV": 2.24, "gap_is_direct": false, "least_direct_gap_eV": 2.31, "density_g_per_cm3": 1.69, "volume_Å3_per_atom": 9.96, "magnetic_order": "none", "covalent_groups_of_non_metals_per_formula_unit": {"C18H10Cl2N2": 1}, "dimensions_of_bonding": 0, "is_polar": false, "nearest_neighbours_Å": {"H–N": 1.01, "C–H": 1.08, "C–N": 1.38, "C–C": 1.39, "C–Cl": 1.74}, "neighbours": {"C1, C6, C7 and C9": "1 H at 1.08 Å and 2 C at 1.39 to 1.40 Å (C–C–C 117 to 121°)", "C2 and C5": "1 N at 1.38 Å and 2 C at 1.39 to 1.43 Å", "C3 and C4": "3 C at 1.40 to 1.44 Å", "C8": "2 C at 1.39 and 1.40 Å (122° apart) and 1 Cl at 1.74 Å", "H1, H3, H4 and H5": "1 C at 1.08 Å", "H2": "1 N at 1.01 Å", "N": "1 H at 1.01 Å and 2 C at 1.38 Å (C–N–C 110°)", "Cl": "1 C at 1.74 Å"}, "lowest_mixture_of_other_formulas": [{"formula": "C", "share_of_atoms": 0.547}, {"formula": "NH4Cl", "space_group": "P-43m", "share_of_atoms": 0.375, "formation_energy_eV_per_atom": -0.706, "structure_is_from": "the Materials Project"}, {"formula": "CH4", "space_group": "I-43m", "share_of_atoms": 0.078, "formation_energy_eV_per_atom": -0.258, "structure_is_from": "the Materials Project"}], "energy_above_that_mixture_meV_per_atom": 255}, "measured": ["Measured at 113 K: a = 14.730 Å, b = 5.803 Å, c = 7.654 Å and β = 100.39° (Zhao et al., Journal of Materials Chemistry, 2012; COD 7207383). The relaxed volume is 0.9% smaller. In the measured cell, the relaxed fractional coordinates put every atom but H within 0.04 Å of its measured place, and every H within 0.19 Å. A measured place of H is often rough, above all where it was found with X-rays, which hardly see H and put it too near the atom that it is bonded to.", "Measured: volume 10.05 Å³/atom (113 K, diffraction)."], "notes_on_the_results": {"notes": ["DFT reaches this structure both by itself and after a learned potential has taken the relaxation's first steps. No distortion of lower symmetry was looked for, except any that an order of spins or orbitals brings, so the crystal may be unstable against one.", "The strongest bonds, judged by their lengths, form separate C₁₈H₁₀N₂Cl₂ groups, and the shortest contact between those is C–H at 2.42 Å. Between atoms other than H it is C–N at 3.21 Å.", "No moments survive from a start with parallel spins.", "The band gap is indirect, from the zone-boundary point k = (0.5, 0, 0) to a point near k = (0, 0.43, 0). The least direct gap lies at the zone-boundary point k = (0.5, 0.5, −0.5). Here k is in the reciprocal axes of the conventional cell."]}, "run_times": {"relaxation_and_ground_state": ["The learned potential PET-MAD, first guess at the structure, which DFT may not use (64 atoms): 48 s on 4 vCPUs (AMD EPYC).", "r²SCAN+rVV10 single point, 2 runs (64 atoms, 18 k-points, spin-polarised): 26 to 41 s each on 16 vCPUs (Intel Xeon).", "r²SCAN+rVV10 relaxation, 3 runs (64 atoms): from 11 s (12 k-points, 8 steps) to 27 s (72 k-points, 2 steps) on 16 vCPUs, summing to 63 s.", "r²SCAN+rVV10 single point with band energies, 2 runs (64 atoms, 18 k-points): 25 s (bands at 90 k-points) and 28 s (bands at 69 k-points) on 16 vCPUs (AMD EPYC).", "Together these used 52 vCPU-minutes."]}}